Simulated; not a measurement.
{"property": "binding energies and charge levels of a defect pair", "host": "silicon", "formula": "Si", "space_group": "Fd-3m", "defect": "Zn on a site of Si next to an interstitial C", "symbol": "Zn_Si–C_i", "method": "The defects' values and the gaps are calculated by DFT, and not measured. The main ones are the hybrid HSE06's, with r²SCAN's beside them where those were obtained. The program is the DFT code, a plane-wave PAW code, at 420 eV, with one mean-value k-point in each supercell. In every functional the cell is held at r²SCAN's lattice, and the host's sites and the distances between them are r²SCAN's. At each charge r²SCAN relaxed many starts in the small cell (sites, bonds made or broken, spins and random moves), and the best of those in the main cell. HSE06 then relaxed the best few at the charges that might be stable, with further starts where a carrier might settle on one atom. In the main cell the lowest states' energies add r²SCAN's change from that k-point to a 2×2×2 mesh. Charged cells have Kumagai and Oba's correction (Phys. Rev. B 89, 195205), by our own code, with the static permittivity. Band edges are the perfect crystal's in the same functional, a hybrid's from a coarse mesh plus r²SCAN's change to a fine one, and they aren't shifted to the measured gap. As a check of the size, r²SCAN's lowest structures were relaxed again in the large cell. There is no spin–orbit coupling, dispersion term or vibrational energy. Each run's spin is collinear and fixed. Open shells with no net spin were tried only on dangling bonds in a covalent crystal, or where some moments had turned over by themselves. Holes on separate anions were mostly tried only with parallel spins, so their net spin is undecided.", "known_error": "Against 60 measured levels of pairs, most of them in Si and none a deep one in an oxide, this method's HSE06 missed by 0.09 eV on average and by at most 0.42, so close levels or spins may be in the wrong order, and 14 of the 60 came out metastable or at or beyond a band's edge. Against 18 measured binding energies HSE06 missed by 0.21 eV on average and by at most 0.74, nearly always binding too strongly. Other functionals' values weren't checked against measurements. Levels in wide-gap oxides and nitrides are probably less sure, since they move with the share of exact exchange. The large cell moved about 95% of r²SCAN's levels and bindings by 0.09 eV or less, though it tends to move a layered host's further. Searching 61 defects again, with three times the random moves, found a lower state in HSE06 for 5 of them, by 0.2 to 0.5 eV, and at 7 of 183 stable charges.", "definitions": "The two parts are nearest neighbours of their kinds of site, and an interstitial lies beside its partner or on an atom beside it. A binding energy is the separate parts' energy less the pair's, so it's positive where they attract. At a fixed charge the parts share it in the cheapest way that their counted states allow, which may leave a hole (h⁺) or an electron (e⁻) to the crystal. At a given Fermi level each has its own stable charge, and electrons come and go at that level. A neutral defect is the lowest of its neutral state and its charged ones with their carriers given to the crystal, at the band's edge or self-trapped. Each charge has the lowest sites, shape and spin that were found for it, so a level may join states on unlike sites. Levels are thermodynamic. Stable charges, structures and unlabelled values are HSE06's. A level at or just beyond an edge is of a localised state, and may lie inside the real gap, above all where HSE06's is too narrow. Another functional's values are for the same charges, from its own valence band, and may lie outside its own gap. They're left out where no such state was obtained in it, or its lowest isn't counted. A state isn't counted if a carrier has over 30% of its weight spread on the far half of the atoms, so shallow, hydrogen-like levels are missing, and such a donor or acceptor shows as charged across the gap. Nor is one in which the host breaks down at an extreme charge, by joining its anions with more holes than the parts bring or by further atoms leaving their sites, though most that have a milder charge's shape do count, as do most pairs with v_O at +2. Such states weren't searched in full. A state's energy is its cell's less the perfect cell's, with its electrons exchanged at the valence band's top and no reservoir for its atoms. Its nearest atoms are in Å from its middle. An atom's moment is the spin in its share of the cell, which can be a neighbour's dangling bond's. A small v is a vacancy.", "notes_with_values_in_HSE06_unless_they_name_another_method": ["Some of these results are doubtful; see the notes after them."], "band_gap_eV": {"HSE06": 1.14, "r2SCAN": 0.77}, "binding_energies": {"at_fixed_charge": [{"reaction": "Zn_Si(0) + C_i(+1) → Zn_Si–C_i(+1)", "binding_eV": {"HSE06": 1.76, "r2SCAN": 1.38, "r2SCAN_in_the_large_cell": 1.34}}, {"reaction": "Zn_Si(-1) + C_i(+1) → Zn_Si–C_i(0)", "doubt": "Undecided, since in HSE06 it would move by +1.1 eV with the rearranged states that aren't counted.", "binding_eV": {"HSE06": 1.73, "r2SCAN": 2.39, "r2SCAN_in_the_large_cell": 2.38}}, {"reaction": "Zn_Si(-1) + C_i(0) → Zn_Si–C_i(-1)", "binding_eV": {"HSE06": 1.37, "r2SCAN": 1.31, "r2SCAN_in_the_large_cell": 1.29}}, {"reaction": "Zn_Si(-2) + C_i(0) → Zn_Si–C_i(-2)", "binding_eV": {"HSE06": 0.9, "r2SCAN": 0.83, "r2SCAN_in_the_large_cell": 0.84}}], "by_fermi_level_in_HSE06": [{"fermi_level": "the valence band's top", "reaction": "Zn_Si(0) + C_i(+1) → Zn_Si–C_i(+1)", "doubt": "Undecided, since in HSE06 it would move by +1.0 eV with the rearranged states that aren't counted.", "binding_eV": {"HSE06": 1.76}}, {"fermi_level": "mid-gap", "reaction": "Zn_Si(-1) + C_i(0) → Zn_Si–C_i(0) + e⁻", "doubt": "Undecided, since in HSE06 it would move by +1.1 eV with the rearranged states that aren't counted.", "binding_eV": {"HSE06": 1.48}}, {"fermi_level": "the conduction band's bottom", "reaction": "Zn_Si(-2) + C_i(-1) → Zn_Si–C_i(-2) + e⁻", "doubt": "Undecided, since in HSE06 it would move by +0.6 eV with the rearranged states that aren't counted.", "binding_eV": {"HSE06": 0.77}}], "between_neutral_defects_in_HSE06": {"doubt": "Undecided, since in HSE06 it would move by +1.1 eV with the rearranged states that aren't counted.", "binding_eV": {"HSE06": 1.74}, "with_their_carriers_in_the_crystal": []}}, "stable_charges_in_HSE06": [1, 0, -1, -2], "charge_transition_levels": [{"transition": "(+1/0)", "above_valence_band_eV": {"HSE06": 0.35, "r2SCAN": -0.83, "r2SCAN_in_the_large_cell": -0.84}, "below_conduction_band_in_HSE06_eV": 0.8}, {"transition": "(0/-1)", "above_valence_band_eV": {"HSE06": 0.68, "r2SCAN": 1.21, "r2SCAN_in_the_large_cell": 1.21}, "below_conduction_band_in_HSE06_eV": 0.46}, {"transition": "(-1/-2)", "above_valence_band_eV": {"HSE06": 1.11, "r2SCAN": 0.93, "r2SCAN_in_the_large_cell": 0.91}, "below_conduction_band_in_HSE06_eV": 0.04}], "parts_alone": {"Zn_Si": {"stable_charges_in_HSE06": [0, -1, -2], "charge_transition_levels": [{"transition": "(0/-1)", "above_valence_band_eV": {"HSE06": 0.32, "r2SCAN": 0.18, "r2SCAN_in_the_large_cell": 0.2}, "below_conduction_band_in_HSE06_eV": 0.83}, {"transition": "(-1/-2)", "above_valence_band_eV": {"HSE06": 0.63, "r2SCAN": 0.45, "r2SCAN_in_the_large_cell": 0.46}, "below_conduction_band_in_HSE06_eV": 0.52}], "levels_at_or_just_beyond_an_edge_in_HSE06": [{"transition": "(+1/0)", "above_valence_band_eV": {"HSE06": 0.01, "r2SCAN": -0.06, "r2SCAN_in_the_large_cell": -0.04}, "below_conduction_band_in_HSE06_eV": 1.14}]}, "C_i": {"stable_charges_in_HSE06": [1, 0, -1], "charge_transition_levels": [{"transition": "(+1/0)", "above_valence_band_eV": {"HSE06": 0.33, "r2SCAN": 0.13, "r2SCAN_in_the_large_cell": 0.12}, "below_conduction_band_in_HSE06_eV": 0.82}, {"transition": "(0/-1)", "above_valence_band_eV": {"HSE06": 1.01, "r2SCAN": 0.7, "r2SCAN_in_the_large_cell": 0.69}, "below_conduction_band_in_HSE06_eV": 0.13}]}}, "states": [{"method": "HSE06, with r²SCAN's change to the finer mesh in its energy", "charge": 2, "stable_for_fermi_levels_eV": null, "net_spin_μB": 0, "structure": "One Si lies between the sites, with 1 C at 1.95 Å, 3 Si at 2.34 to 2.96 Å and 1 Zn at 2.52 Å. One Si lies between the sites, with 1 C at 1.90 Å, 4 Si at 2.47 to 2.96 Å and 1 Zn at 2.83 Å. One Zn lies between the sites, with 9 Si at 2.51 to 3.17 Å. One C lies between the sites, with 4 Si at 1.90 to 2.00 Å. A 4-fold site of Si is empty, 1.13 Å from the Si, 3.45 Å from the Si and 1.88 Å from the Zn. A 4-fold site of Si is empty, 2.97 Å from the Si, 1.49 Å from the Si and 3.92 Å from the Zn. A 4-fold site of Si is empty, 2.21 Å from the Si, 1.25 Å from the Si and 1.61 Å from the Zn.", "energy_eV": {"HSE06": -2928.977}, "of_which_Kumagai_Oba_correction_eV": 0.415}, {"method": "HSE06, with r²SCAN's change to the finer mesh in its energy", "charge": 1, "stable_for_fermi_levels_eV": [0.0, 0.35], "net_spin_μB": 1, "structure": "One Si lies between the sites, with 1 C at 1.91 Å, 3 Si at 2.44 to 2.65 Å and 1 Zn at 2.47 Å. One C lies on a 4-fold site of Si, with 4 Si at 1.91 to 2.04 Å. One Zn lies between the sites, with 7 Si at 2.34 to 2.81 Å. A 4-fold site of Si is empty, 1.08 Å from the Si, 2.52 Å from the C and 1.53 Å from the Zn. Its largest moments, in μB, are 0.32 on Si.", "energy_eV": {"HSE06": -2929.432}, "of_which_Kumagai_Oba_correction_eV": 0.129, "nearest_atoms": ["Si -0.44 0.43 -0.33", "C -1.15 1.16 1.30", "Zn 1.27 -1.28 -0.84", "Si 0.09 2.24 2.41", "Si -2.24 -0.09 2.41", "Si -2.29 2.29 0.05", "Si 1.87 -1.87 1.35", "Si 1.58 1.19 -1.48", "Si -1.19 -1.58 -1.48", "Si 0.34 -3.00 -2.80", "Si 3.00 -0.34 -2.80", "Si 3.19 -3.19 -0.06", "Si 1.72 -4.42 -1.46", "Si 4.42 -1.72 -1.46"], "next_state_found": {"method": "HSE06, with r²SCAN's change to the finer mesh in its energy", "higher_by_eV": {"HSE06": 0.27}, "net_spin_μB": 1, "structure": "One Si lies between the sites, with 1 C at 1.95 Å, 3 Si at 2.34 to 2.90 Å and 1 Zn at 2.40 Å. One Zn lies between the sites, with 7 Si at 2.40 to 2.98 Å. One C lies between the sites, with 4 Si at 1.90 to 1.99 Å. One Si lies between the sites, with 1 C at 1.90 Å, 4 Si at 2.47 to 2.90 Å and 1 Zn at 2.85 Å. A 4-fold site of Si is empty, 1.17 Å from the Si, 1.74 Å from the Zn and 3.01 Å from the C. A 4-fold site of Si is empty, 2.91 Å from the Si, 3.89 Å from the Zn and 1.07 Å from the C. A 4-fold site of Si is empty, 2.17 Å from the Si, 1.61 Å from the Zn and 2.19 Å from the C. Its largest moments, in μB, are 0.26 on Si, 0.18 on Si and 0.10 on Zn."}}, {"method": "HSE06, with r²SCAN's change to the finer mesh in its energy", "charge": 0, "stable_for_fermi_levels_eV": [0.35, 0.68], "net_spin_μB": 0, "structure": "One Si lies between the sites, with 1 C at 1.96 Å, 1 Zn at 2.39 Å and 5 Si at 2.48 to 3.12 Å. One C lies on a 4-fold site of Si, with 4 Si at 1.96 to 2.04 Å. One Zn lies between the sites, with 4 Si at 2.27 to 2.50 Å. A 4-fold site of Si is empty, 1.41 Å from the Si, 2.55 Å from the C and 1.09 Å from the Zn.", "energy_eV": {"HSE06": -2929.085}, "of_which_Kumagai_Oba_correction_eV": 0, "nearest_atoms": ["Si -0.53 0.52 -0.56", "C -1.07 1.08 1.24", "Zn 1.17 -1.17 -0.50", "Si 0.19 2.11 2.35", "Si -2.11 -0.18 2.35", "Si -2.23 2.23 0.02", "Si 2.07 -2.06 1.38", "Si 1.75 1.04 -1.53", "Si -1.03 -1.75 -1.54", "Si 3.31 -3.31 -0.12", "Si -2.35 -0.39 -2.91", "Si 0.40 2.36 -2.91", "Si 3.13 -0.45 -2.84", "Si 0.45 -3.14 -2.84", "Si -3.63 0.97 -1.47", "Si -0.97 3.63 -1.47"], "next_state_found": {"method": "HSE06, with r²SCAN's change to the finer mesh in its energy", "higher_by_eV": {"HSE06": 0.12}, "net_spin_μB": 0, "structure": "One Zn lies 0.77 Å from a 4-fold site of Si, with 1 C at 1.88 Å and 4 Si at 2.29 to 2.94 Å. One C lies between the sites, with 2 Si at 1.82 Å and 1 Zn at 1.88 Å. Those two atoms are 1.88 Å apart."}}, {"method": "HSE06, with r²SCAN's change to the finer mesh in its energy", "charge": -1, "stable_for_fermi_levels_eV": [0.68, 1.11], "net_spin_μB": 1, "structure": "One Zn lies 0.69 Å from a 4-fold site of Si, with 1 C at 1.93 Å and 4 Si at 2.29 to 2.89 Å. One C lies between the sites, with 2 Si at 1.79 Å and 1 Zn at 1.93 Å. Those two atoms are 1.93 Å apart. Its largest moments, in μB, are 0.59 on C.", "energy_eV": {"HSE06": -2928.405}, "of_which_Kumagai_Oba_correction_eV": 0.079, "nearest_atoms": ["Zn -0.97 0.00 -0.01", "C 0.97 0.00 0.01", "Si 1.33 -1.24 -1.24", "Si 1.33 1.24 1.24", "Si -1.83 1.50 -1.50", "Si -1.83 -1.50 1.50", "Si 2.53 -0.03 2.78", "Si 2.53 -2.78 0.03", "Si 2.53 2.78 -0.03", "Si 2.53 0.03 -2.78"], "next_state_found": {"method": "HSE06, with r²SCAN's change to the finer mesh in its energy", "higher_by_eV": {"HSE06": 0.11}, "net_spin_μB": 1, "structure": "One C lies between the sites, with 3 Si at 1.80 to 1.85 Å. One Zn lies 0.39 Å from a 4-fold site of Si, with 5 Si at 2.38 to 2.88 Å. Those two atoms are 3.84 Å apart. Of the host's other atoms, these have drawn apart: Si–Si from 2.36 to 3.31 Å. Its largest moments, in μB, are 0.56 on C."}}, {"method": "HSE06, with r²SCAN's change to the finer mesh in its energy", "charge": -2, "stable_for_fermi_levels_eV": [1.11, 1.14], "net_spin_μB": 0, "structure": "One C lies between the sites, with 3 Si at 1.77 to 1.80 Å. One Zn lies 0.43 Å from a 4-fold site of Si, with 5 Si at 2.38 to 2.91 Å. Those two atoms are 3.80 Å apart. Of the host's other atoms, these have drawn apart: Si–Si from 2.36 to 3.21 Å.", "energy_eV": {"HSE06": -2927.3}, "of_which_Kumagai_Oba_correction_eV": 0.356, "nearest_atoms": ["C -1.28 1.27 -0.59", "Zn 1.28 -1.27 0.59", "Si -0.77 0.75 1.02", "Si -2.48 2.49 -1.06", "Si -0.07 0.07 -1.16", "Si 2.92 -0.18 1.93", "Si 0.19 -2.92 1.93", "Si 2.76 -2.76 -0.77", "Si -3.94 1.16 -2.28", "Si -1.15 3.94 -2.29"], "next_state_found": {"method": "HSE06, with r²SCAN's change to the finer mesh in its energy", "higher_by_eV": {"HSE06": 0.24}, "net_spin_μB": 0, "structure": "One Si lies between the sites, with 1 C at 1.82 Å, 5 Si at 2.30 to 2.91 Å and 1 Zn at 2.45 Å. One Zn lies 0.32 Å from a 4-fold site of Si, with 4 Si at 2.31 to 2.48 Å and 1 C at 2.34 Å. One C lies 0.66 Å from a 4-fold site of Si, with 3 Si at 1.82 to 1.87 Å and 1 Zn at 2.34 Å."}}], "search": {"charges_tried": [-4, -3, -2, -1, 0, 1, 2], "r2SCAN_relaxations_in_the_small_cell": 525, "r2SCAN_relaxations_in_the_main_cell": 56, "HSE06_relaxations": 17}, "host_crystal": {"lattice": "relaxed in r²SCAN", "primitive_cell_Å": ["0.0000 2.7221 -2.7221", "-2.7221 -2.7221 0.0000", "0.0000 2.7221 2.7221"], "atoms_Å": ["Si -2.0415 0.6805 -2.0416", "Si -0.6805 2.0416 2.0416"], "static_permittivity_in_r2SCAN_xx_yy_zz": [11.7, 11.7, 11.7], "supercells": {"small": {"atoms": 64, "nearest_image_Å": 10.9}, "main": {"atoms": 216, "nearest_image_Å": 16.3, "matrix": [[-3, -6, -3], [-3, 0, 3], [-3, 0, -3]], "k_point": [0.23, -0.23, -0.25]}, "large": {"atoms": 512, "nearest_image_Å": 21.8}}}, "notes_on_the_results": {"notes_with_values_in_HSE06_unless_they_name_another_method": ["Zn_Si–C_i(+1) is metastable: in r²SCAN the same atoms are 0.21 eV lower as another defect, which isn't counted and wasn't itself searched. There: One C lies on a 4-fold site of Si, with 4 Si at 1.99 to 2.01 Å. One Zn lies between the sites, with 10 Si at 2.49 to 2.88 Å. Those two atoms are 4.56 Å apart. Its largest moments, in μB, are 0.17 on Zn.", "Zn_Si–C_i(+1) has the C on a site of Si and the Zn between the sites, so its binding includes that exchange.", "Zn_Si–C_i(+1) has more of the host's atoms off their sites than at -2, so its further carriers may be held by the rearranged host as much as by the defect.", "Zn_Si–C_i(0) is metastable: in HSE06 the same atoms are 1.03 eV lower as another defect, which isn't counted and wasn't itself searched. There: One Si lies between the sites, with 1 Zn at 2.28 Å and 6 Si at 2.37 to 2.96 Å. One Zn lies 0.91 Å from a 4-fold site of Si, with 1 C at 1.94 Å and 4 Si at 2.28 to 2.94 Å. One C lies 0.50 Å from a 4-fold site of Si, with 1 Zn at 1.94 Å and 3 Si at 1.94 to 1.95 Å.", "Zn_Si–C_i(0) has the C on a site of Si and the Zn between the sites, so its binding includes that exchange.", "Zn_Si–C_i(0) has more of the host's atoms off their sites than at -2, so its further carriers may be held by the rearranged host as much as by the defect.", "In HSE06, for Fermi levels from 0.00 to 0.16 eV, the atoms of Zn_Si–C_i are lowest at the charge +2, by up to 1.03 eV, with an atom on or near another's site. That is taken as another defect and isn't counted, so the charges that are given as stable there are only metastable. There: One C lies on a 4-fold site of Si, with 4 Si at 1.96 to 2.01 Å. One Zn lies between the sites, with 10 Si at 2.49 to 2.92 Å. Those two atoms are 4.54 Å apart.", "Zn_Si(+1) has another spin within 0.1 eV, so its spin is undecided."]}, "run_times": ["search of many r²SCAN relaxations, four at a time, in the small cell, 12 runs (64 to 65 atoms): 520 to 1,759 s each on 16 vCPUs (AMD EPYC).", "r²SCAN relaxation, in the main cell, 57 runs: 70 to 392 s each on 8 vCPUs (AMD EPYC, Intel Xeon).", "HSE06 band edges, in the primitive cell (2 atoms): 7 s on 32 vCPUs (AMD EPYC).", "r²SCAN band edges, in the primitive cell, 2 runs (2 atoms): 6 to 14 s each on 32 vCPUs (AMD EPYC).", "HSE06 relaxation, in the main cell, 18 runs: 7 to 39 s each on one H100.", "r²SCAN single point, in the main cell on 2×2×2 k-points, 25 runs: 87 to 379 s each on 16 vCPUs (AMD EPYC, Intel Xeon).", "r²SCAN single point, in the main cell, 9 runs: 66 to 169 s each on 8 vCPUs (AMD EPYC).", "r²SCAN relaxation, in the large cell: 113 s on 32 vCPUs (AMD EPYC).", "r²SCAN relaxation, in the large cell, 4 runs: 9 to 17 s each on one H100."]}